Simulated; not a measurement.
{"formula": "Cs2RbNp2O7", "space_group": "P-1", "property": "altermagnetism and spin splitting", "method": {"name": "r²SCAN+U (U = 1 eV on Np)", "program": "dft", "known_error": "Its classing of a given order agreed with a second analysis for all 137 antiferromagnets in our tests, so it is as sure as the calculated order and structure."}, "notes": ["The values leave out spin–orbit coupling.", "The remaining notes are on the crystal's structure and ground state.", "The moments on neptunium are the spins alone, without the orbital moment, which opposes the spin and is usually as large or larger. The real moments on neptunium, and their order, may be quite different, or they may vanish.", "With spin–orbit coupling a gap in r²SCAN+U is usually too narrow, so it needn't be nearer the real one than the gap without.", "r²SCAN+U can choose the wrong magnetic order, or give one to a crystal that really has none.", "With a U, an order of the f orbitals can distort a crystal far more than it really does."], "structure": {"cell": {"a": 6.166, "b": 6.17, "c": 12.233, "alpha": 89.87, "beta": 75.53, "gamma": 89.97}, "sites": [["Cs", "2i", 0.0585, 0.2505, 0.3823], ["Cs", "2i", 0.4408, 0.2497, 0.6194], ["Rb", "2i", 0.2498, 0.2498, 0.0001], ["Np", "2i", 0.1577, 0.7505, 0.1835], ["Np", "2i", 0.3403, 0.7496, 0.8202], ["O", "2i", 0.0737, 0.751, 0.3501], ["O", "2i", 0.0774, 0.4857, 0.8202], ["O", "2i", 0.0783, 0.0119, 0.8208], ["O", "2i", 0.2551, 0.7507, 0.9884], ["O", "2i", 0.3963, 0.987, 0.1798], ["O", "2i", 0.3973, 0.513, 0.1804], ["O", "2i", 0.4223, 0.748, 0.6594]], "relaxed_in": "r²SCAN+U (U = 1 eV on Np)", "starting_structure": "a calculated one from the Alexandria database"}, "values": {"is_altermagnet": false, "largest_spin_moment_within_a_sphere_μB": 1.65}, "ground_state": {"method": "r²SCAN+U", "program": "dft", "energy_above_hull_meV_per_atom": 34, "magnetic_order": "antiferromagnetic"}, "notes_on_the_results": {"notes": ["In the calculated order, spins are opposed in all of the Np1–Np2 pairs at 4.30 Å and in none at 4.36 Å. An element's sites are numbered as they come in the structure. The real crystal's pattern can be another.", "It isn't an altermagnet, since an inversion takes one spin's atoms to the other's, which makes the two spins' bands the same at every k-point. None of the orders that were searched is one.", "The remaining notes are on the crystal's structure and ground state.", "The crystal's structure is within 0.1 Å of space group Cmcm.", "The crystal's relaxation began in space group I4/mmm with 12 atoms in the primitive cell, and didn't keep that symmetry."]}}